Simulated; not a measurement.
{"formula": "C6H5Cl2N", "space_group": "P2_1/c", "property": "relaxed structure and formation energy", "method": {"name": "r²SCAN+rVV10", "program": "dft", "known_error": "On molecular and organic crystals with hydrogen in our tests, none with a Hubbard U, it put 14 formation energies 0.1 eV per atom below their measured enthalpies, and made volumes 5% too small, on average. Its competing phases and elements may have used any of our builds. Put on one zero, their energies agreed within 0.13 meV per atom in nine of ten, but about one magnetic run in fifty ended in another state."}, "notes": ["The hull is built from a list of measured and predicted phases of these elements, in the same method. Most of those were relaxed by a learned potential and then loosely by DFT, which in a few left the potential's cell as it was.", "The formation energy leaves out zero-point energy, which matters with so much hydrogen, and in our tests those of compounds rich in N–H bonds lay 0.06 to 0.19 eV per atom below their measured enthalpies.", "The cohesive energy is relative to free atoms, and not to free molecules.", "An organic compound can lie far above the hull and still keep, since its bonds change only over high barriers.", "The groups are judged by their atoms' distances, and leave out bonds to metals.", "A label such as C1 counts that element's sites, in the structure's order.", "The formation energy is relative to graphite, H₂ molecules, N₂ molecules and Cl₂ molecules.", "In a crystal of molecules, the gap in r²SCAN+rVV10 was typically 35 to 45% narrower than by G₀W₀ in our tests."], "structure": {"cell": {"a": 12.944, "b": 3.736, "c": 18.442, "beta": 134.95}, "sites": [["C", "4e", 0.1022, 0.1303, 0.1595], ["C", "4e", 0.1117, 0.0405, 0.2371], ["C", "4e", 0.2205, 0.2199, 0.6828], ["C", "4e", 0.2426, 0.1064, 0.3373], ["C", "4e", 0.3536, 0.154, 0.7841], ["C", "4e", 0.3621, 0.245, 0.8619], ["H", "4e", 0.002, 0.0826, 0.0802], ["H", "4e", 0.0202, 0.5796, 0.7195], ["H", "4e", 0.4631, 0.1998, 0.9411], ["H", "4e", 0.4516, 0.6356, 0.2523], ["H", "4e", 0.4467, 0.0798, 0.1221], ["N", "4e", 0.4729, 0.0214, 0.8066], ["Cl", "4e", 0.2043, 0.1038, 0.5839], ["Cl", "4e", 0.2573, -0.0015, 0.4363]], "relaxed_in": "r²SCAN+rVV10", "before_relaxation": {"source": "a measured one from the Crystallography Open Database", "space_group": "P2_1/c", "cell": {"a": 13.114, "b": 3.814, "c": 18.58, "beta": 134.86}, "sites": [["C", "4e", 0.1041, 0.1366, 0.1596], ["C", "4e", 0.1139, 0.049, 0.2362], ["C", "4e", 0.2209, 0.2183, 0.6818], ["C", "4e", 0.2429, 0.114, 0.3359], ["C", "4e", 0.352, 0.1528, 0.7826], ["C", "4e", 0.3607, 0.2417, 0.8591], ["H", "4e", 0.0155, 0.089, 0.09], ["H", "4e", 0.038, 0.552, 0.7239], ["H", "4e", 0.4494, 0.204, 0.9284], ["H", "4e", 0.4515, 0.61, 0.2583], ["H", "4e", 0.4622, 0.062, 0.1361], ["N", "4e", 0.4709, 0.024, 0.8046], ["Cl", "4e", 0.2051, 0.107, 0.5837], ["Cl", "4e", 0.2579, 0.0078, 0.4343]]}}, "values": {"formation_energy_eV_per_atom": -0.121, "energy_above_hull_meV_per_atom": 274, "cohesive_energy_eV_per_atom": 4.79, "band_gap_eV": 3.66, "gap_is_direct": false, "least_direct_gap_eV": 3.74, "density_g_per_cm3": 1.7, "volume_Å3_per_atom": 11.27, "magnetic_order": "none", "covalent_groups_of_non_metals_per_formula_unit": {"C6H5Cl2N": 1}, "dimensions_of_bonding": 0, "is_polar": false, "nearest_neighbours_Å": {"H–N": 1.01, "C–H": 1.08, "C–C": 1.38, "C–N": 1.38, "C–Cl": 1.74}, "neighbours": {"C1, C2 and C6": "1 H at 1.08 Å and 2 C at 1.38 to 1.40 Å (C–C–C 118 to 120°)", "C3 and C4": "2 C at 1.38 to 1.40 Å (122 to 123° apart) and 1 Cl at 1.74 Å", "C5": "1 N at 1.38 Å and 2 C at 1.40 Å", "H1, H2 and H3": "1 C at 1.08 Å", "H4": "1 N at 1.02 Å, facing 1 N at 2.30 Å (N–H···N 151°)", "H5": "1 N at 1.01 Å, facing 1 Cl at 2.89 Å (N–H···Cl 168°)", "N": "2 H at 1.01 and 1.02 Å (112° apart) and 1 C at 1.38 Å", "Cl1 and Cl2": "1 C at 1.74 Å"}, "lowest_mixture_of_other_formulas": [{"formula": "C", "share_of_atoms": 0.429}, {"formula": "NH4(HCl)3Cl", "space_group": "R3c", "share_of_atoms": 0.286, "formation_energy_eV_per_atom": -0.674, "structure_is_by_analogy": true}, {"formula": "NH4Cl", "space_group": "P-43m", "share_of_atoms": 0.286, "formation_energy_eV_per_atom": -0.706, "structure_is_from": "the Materials Project"}], "energy_above_that_mixture_meV_per_atom": 274}, "measured": ["The calculation began from the structure of COD 2200629 (doi:10.1107/S1600536801019511).", "Measured: volume 11.76 Å³/atom (120 K, diffraction).", "Measured: volume 12.62 Å³/atom (293 K, diffraction)."], "notes_on_the_results": {"notes": ["DFT reaches this structure both by itself and after a learned potential has taken the relaxation's first steps. No distortion of lower symmetry was looked for, except any that an order of spins or orbitals brings, so the crystal may be unstable against one.", "The strongest bonds, judged by their lengths, form separate C₆H₅NCl₂ groups, and the shortest contact between those is H–H at 2.22 Å. Between atoms other than H it is N–N at 3.23 Å.", "Another structure of this formula, a measured one (COD 2228950) in space group P2_1/c too, made of separate C₆H₅NCl₂ molecules whose atoms are bonded differently, lies 29 meV per atom above the crystal.", "No moments survive from a start with parallel spins.", "The band gap is indirect, from a point near k = (0, 0.23, 0) to the zone-boundary point k = (0.5, 0.5, −1). The least direct gap lies at a point near k = (0.25, 0.43, 0.05). Here k is in the reciprocal axes of the conventional cell."]}, "run_times": {"relaxation_and_ground_state": ["The learned potential PET-MAD, first guess at the structure, which DFT may not use (56 atoms): 40 s on 4 vCPUs (AMD EPYC).", "r²SCAN+rVV10 single point, 2 runs (56 atoms, spin-polarised): 8 s (12 k-points) and 10 s (20 k-points) on 16 vCPUs (AMD EPYC).", "r²SCAN+rVV10 relaxation, 4 runs (56 atoms): from 14 s (12 k-points, 8 steps) to 21 s (12 k-points, 11 steps) on 16 vCPUs, summing to 68 s.", "r²SCAN+rVV10 single point with band energies, 3 runs (56 atoms, 20 k-points): from 9 s (bands at 15 k-points) to 36 s (bands at 61 k-points) on 16 vCPUs (Intel Xeon), summing to 79 s.", "Together these used 47 vCPU-minutes."]}}